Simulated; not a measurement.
{"formula": "CoPuF5", "space_group": "C2/c", "property": "band gap", "method": {"name": "HSE06, without phonons or spin–orbit coupling", "program": "dft", "known_error": "We have no test on such magnets, and in our tests on four magnetic dioxides of actinides HSE06 missed the measured gap by 0.3 eV on average."}, "notes": ["Whether the gap is direct is judged in the zone of the magnetic cell, which is twice as large as the crystal's primitive cell and folds its bands.", "Excitations within a partly filled d shell can absorb light far below this gap.", "Spin–orbit coupling, which is left out, splits a partly filled f shell, and may change this gap markedly.", "The remaining notes are on the crystal's structure and ground state.", "A partly filled 5f shell has several states in r²SCAN, and a calculation can end in one that is up to 0.1 eV per atom above the lowest, with another gap and another ranking of the magnetic orders.", "r²SCAN puts the filled 5f levels of plutonium too high and the empty ones too low, so the real gap may be much wider than r²SCAN's, as it was by 1.5 to 2 eV in our tests of three dioxides.", "r²SCAN+U can choose the wrong magnetic order, or give one to a crystal that really has none."], "caution": "The crystal's structure or ground state is in some doubt; see the notes after the results.", "values": {"band_gap_eV": 3.88, "gap_type": "direct", "least_direct_gap_eV": 3.88, "band_gap_with_spin_orbit_eV": null, "sizes_of_the_largest_moments_within_atomic_spheres_μB": {"Pu": 4.35, "Co": 2.63}}, "structure": {"cell": {"a": 9.264, "b": 6.725, "c": 7.876, "beta": 114.93}, "sites": [["Co", "4a", 0, 0, 0], ["Pu", "4e", 0, 0.4498, 0.25], ["F", "4e", 0, 0.0942, 0.25], ["F", "8f", 0.015, 0.3065, 0.9741], ["F", "8f", 0.2344, 0.0295, 0.6245]], "relaxed_in": "r²SCAN+U (U = 2.3 eV on Co)", "starting_structure": "a calculated one from the Alexandria database"}, "ground_state": {"method": "r²SCAN+U", "program": "dft", "energy_above_hull_meV_per_atom": 98, "band_gap_eV": 1.21, "band_gap_with_spin_orbit_eV": 1.02, "magnetic_order": "antiferromagnetic"}, "notes_on_the_results": {"notes": ["HSE06 with spin–orbit coupling isn't set up here for magnets. The change that the coupling makes in r²SCAN+U would leave a gap of 3.68 eV, but what it does to this partly filled shell there needn't hold in HSE06.", "The remaining notes are on the crystal's structure and ground state.", "The ground state's moments on plutonium are the spins alone, without the orbital moments that spin–orbit coupling brings. The real moments on plutonium, and their order, may be quite different, or they may vanish.", "The ground state's band edges weren't searched for again with spin–orbit coupling, so its gap with that may be too wide."]}, "run_times": {"this_property": ["HSE06 single point with band energies, 2 runs (28 atoms, 24 k-points, bands at 7 k-points, spin-polarised): 18 to 22 min each on 32 vCPUs (Intel Xeon).", "PBEsol+U single point, 2 runs (28 atoms, 8 k-points, spin-polarised): 52 s to 2.9 min each on 4 vCPUs (Intel Xeon).", "PBEsol+U search for the lowest filling of the orbitals (28 atoms, 8 k-points, spin-polarised, light settings): 14 min on 4 vCPUs (Intel Xeon).", "Together these used 23 vCPU-hours."]}}